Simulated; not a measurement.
{"formula": "NbW3(PO4)6", "space_group": "P1", "property": "band gap", "method": {"name": "HSE06, without phonons or spin–orbit coupling", "program": "dft", "known_error": "In our one test on a magnet of a 4d or 5d metal HSE06's gap was about 2 eV wider than the measured one, and in 44 magnetic insulators of 3d metals it missed by 0.7 eV on average."}, "notes": ["Those differ slightly, which adds to the error of any difference between the runs, and can by itself fail a check.", "The least direct gap is taken within one spin.", "HSE06's band edges were sought on its k-mesh, at points where the ground state's bands lie at or near their edges, and where its own levels pointed to a narrower gap. So a place that symmetry doesn't fix is usually taken from those bands, and is only rough.", "Spin–orbit coupling, which is left out, may change this gap.", "An atomic sphere holds only a third to three quarters of a 4d or 5d ion's spin.", "Coordinates of k are in the reciprocal axes of the conventional cell.", "The remaining notes are on the crystal's structure and ground state.", "The gap in r²SCAN+U may be too narrow, but a U on Mo or W can also open a gap in a crystal that is really a metal.", "The magnetic orders were compared without spin–orbit coupling, which is strong on W, and can change which is lowest.", "r²SCAN+U can choose the wrong magnetic order, or give one to a crystal that really has none.", "With a U, an order of the d orbitals can distort a crystal far more than it really does."], "caution": "Some of these results are doubtful; see the notes after them.", "structure": {"cell": {"a": 8.638, "b": 8.665, "c": 8.871, "alpha": 61.23, "beta": 61.58, "gamma": 60.24}, "sites": [["Nb", "1a", 0, 0, 0], ["W", "1a", 0.217, 0.2113, 0.3554], ["W", "1a", 0.4962, 0.5032, 0.5039], ["W", "1a", 0.7149, 0.7174, 0.8554], ["P", "1a", 0.1135, 0.8222, 0.6744], ["P", "1a", 0.3267, 0.6042, 0.1749], ["P", "1a", 0.3858, 0.1153, 0.6804], ["P", "1a", 0.6035, 0.8959, 0.1774], ["P", "1a", 0.8252, 0.3881, 0.6757], ["P", "1a", 0.889, 0.3273, 0.1797], ["O", "1a", 0.0755, 0.2609, 0.2162], ["O", "1a", 0.1034, 0.8549, 0.8363], ["O", "1a", 0.1636, 0.7939, 0.1456], ["O", "1a", 0.1813, 0.969, 0.4976], ["O", "1a", 0.2053, 0.1039, 0.8413], ["O", "1a", 0.2616, 0.4527, 0.2098], ["O", "1a", 0.2676, 0.6299, 0.6666], ["O", "1a", 0.3408, 0.1718, 0.5068], ["O", "1a", 0.3597, 0.5692, 0.3492], ["O", "1a", 0.4236, 0.2792, 0.6612], ["O", "1a", 0.4575, 0.0854, 0.2048], ["O", "1a", 0.5024, 0.6018, 0.0176], ["O", "1a", 0.5463, 0.9342, 0.694], ["O", "1a", 0.5679, 0.7326, 0.3509], ["O", "1a", 0.5964, 0.8851, 0.0176], ["O", "1a", 0.6373, 0.4357, 0.6504], ["O", "1a", 0.7262, 0.3501, 0.3527], ["O", "1a", 0.7955, 0.9, 0.1439], ["O", "1a", 0.8257, 0.5498, 0.694], ["O", "1a", 0.8459, 0.2092, 0.8409], ["O", "1a", 0.8813, 0.5017, 0.0197], ["O", "1a", 0.9024, 0.1618, 0.1447], ["O", "1a", 0.9288, 0.8327, 0.69], ["O", "1a", 0.9776, 0.3465, 0.5046]], "relaxed_in": "r²SCAN+U (U = 3 eV on W)", "starting_structure": "a calculated one from the Materials Project"}, "values": {"band_gap_eV": 0.45, "gap_type": "indirect", "valence_top_at": "near k = (0.23, 0.03, 0.25)", "conduction_bottom_at": "zone-boundary point k = (0.5, 0.5, 0)", "least_direct_gap_eV": 0.52, "least_direct_gap_at": "zone-boundary point k = (0.5, 0.5, 0)", "band_gap_with_spin_orbit_eV": null, "sizes_of_the_largest_moments_within_atomic_spheres_μB": {"W": 1.41}}, "ground_state": {"method": "r²SCAN+U", "program": "dft", "energy_above_hull_meV_per_atom": 15, "band_gap_eV": 0.66, "band_gap_with_spin_orbit_eV": 0.49, "magnetic_order": "ferromagnetic"}, "notes_on_the_results": {"notes": ["Both edges belong to the majority spin.", "HSE06 can hold up moments and open a false gap in a compound of a 4d or 5d metal that is really a metal, as many ruthenates and molybdates are.", "HSE06 with spin–orbit coupling isn't set up here for magnets. The change that the coupling makes in r²SCAN+U would leave a gap of 0.28 eV, but what it does to this partly filled shell there needn't hold in HSE06.", "The remaining notes are on the crystal's structure and ground state.", "The crystal's relaxation began in space group R3 with 34 atoms in the primitive cell, and didn't keep that symmetry.", "Started from a learned potential's guess instead, DFT relaxes the crystal into another form, with space group P1 and 14.17 Å³ per atom, which is 15 meV per atom lower.", "The crystal lies 15 meV per atom above another structure of this formula, one from the Materials Project in space group P1 too but with its atoms arranged differently."]}, "run_times": {"this_property": ["HSE06 single point with band energies (34 atoms, 3×3×3 k-mesh, bands at 8 k-points, spin-polarised): 3.1 min on 32 vCPUs (AMD EPYC).", "PBEsol+U single point, 2 runs (34 atoms, 8 k-points, spin-polarised): 36 to 37 s each on 4 vCPUs (AMD EPYC).", "PBEsol+U search for the lowest filling of the orbitals (34 atoms, 8 k-points, spin-polarised, light settings): 7.5 min on 4 vCPUs (AMD EPYC).", "HSE06 single point with band energies (34 atoms, 3×3×3 k-mesh, bands at 8 k-points, spin-polarised): 13 min on 32 vCPUs (AMD EPYC).", "Together these used 9.3 vCPU-hours."]}}